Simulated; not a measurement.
{"property": "how strain changes a hop's barrier", "host": "zinc-blende BAs", "formula": "BAs", "defect": "an interstitial Co", "symbol": "Co_i", "method": "Plane-wave PAW DFT, in a supercell of 256 sites with one k-point away from Γ, Gaussian smearing of 0.01 eV and no symmetry, at 0 K and without vibrations, dispersion or spin–orbit coupling. The starts are the lowest form and the highest saddle of the lowest path for long-range travel that a search with elastic bands had found in r²SCAN, without strain and with an older build. r²SCAN relaxed the atoms to 0.005 eV/Å without strain, and to 0.01 at each strain of the series. The saddle, to twice those forces, came from a minimum-mode search that tested its curvature and order once but not its ends, and was mostly followed by relaxations across that mode and our own Newton steps along it. HSE06, PBEsol and DD-r²SCAN each moved the atoms again, without strain. Each method has its own lattice and elastic constants, and its cutoff's middle is 570 eV in r²SCAN, 390 eV in HSE06, 390 eV in PBEsol and 570 eV in DD-r²SCAN. DD-r²SCAN is a dielectric-dependent global hybrid on r²SCAN, whose 10.7% of exact exchange is the inverse of r²SCAN's optical permittivity. Each relaxed cell was searched for lower electronic states, with an open shell's net spin held. A strained one starts from the unstrained structure and magnetic order, so another form may come lower under strain. Dipoles come from the stress less the perfect supercell's, averaged over the defect's own symmetry.", "known_error": "This kind missed its check against measurements. The main methods missed five measured migration volumes, all small, by 93% of their mean size on average. Only one was in a host with a gap, germanium, where r²SCAN has the right sign but over twice the size. No saddle's anisotropy was checked. A migration volume can depend on the supercell's size, mostly in oxides and Ge. In r²SCAN a larger supercell changed 13 of 77 migration volumes by over 10% and 0.5 Å³, with a median of 19% among those. Ten of them were among the 32 in oxides, and two among the five in Ge.", "definitions": "Strain and stress are positive in tension. The conventional cell's a lies along x and its b in the plane of x and y, and tensors are listed as xx, yy, zz, yz, xz and xy. The elastic dipole is minus the formation energy's slope in the strain, with the atoms' chemical potentials fixed. The relaxation volume is that energy's slope in the pressure, where 1 Å³ is 6.24 meV/GPa. It's the crystal's change of volume at a fixed number of sites. An atom's listed neighbours are only its nearest, and may leave out bonds that are over about a tenth longer. The barrier is the saddle's energy over the lowest form's, which needn't lie beside it, and leaves out the defect's formation. The migration dipole is the saddle's less the mean over the lowest form's orientations, and a positive migration volume means that pressure raises the barrier. Under biaxial strain the crystal is a film on the named plane with a free face, and under uniaxial stress a bar along the named direction with free sides, both by linear elasticity. Slopes are for the printed orientation under each equivalent plane or direction. The series takes at each sign the one that lowers the energy most, as if the defect could turn, and does so for the form and the saddle separately, so it gives the easiest copy of this hop, which needn't be enough for long-range travel. The barrier's slopes hold only while a strain splits the lowest form's orientations by less than kT.", "notes": ["This charge needn't be the stable one at a given Fermi level.", "PBEsol has no value for the saddle, since its spin was shared out differently."], "host_crystal": {"space_group": "F-43m", "a_b_c_Å": {"r²SCAN": [4.784, 4.784, 4.784], "HSE06": [4.771, 4.771, 4.771], "PBEsol": [4.768, 4.768, 4.768], "DD-r²SCAN": [4.773, 4.773, 4.773]}, "volume_per_atom_Å3": {"r²SCAN": 13.69, "HSE06": 13.58, "PBEsol": 13.55, "DD-r²SCAN": 13.59}, "bulk_modulus_GPa": {"r²SCAN": 141, "HSE06": 146, "PBEsol": 140, "DD-r²SCAN": 145}, "elastic_constants_in_r²SCAN_GPa": {"C11": 289, "C12": 66, "C44": 157}, "band_gap_eV": {"r²SCAN": 1.38, "HSE06": 1.82, "PBEsol": 1.08, "DD-r²SCAN": 1.87}, "gap_under_pressure_meV_per_GPa": {"r²SCAN": -7.1, "HSE06": -6.7, "PBEsol": -7.1, "DD-r²SCAN": -6.5}}, "lowest_form": {"charge": 0, "net_spin_μB": 1, "structure_in_r²SCAN": {"point_group_within_0.04_Å": "-42m", "in_words": "One Co lies between the sites, with 4 B at 2.11 to 2.12 Å and 6 As at 2.46 Å. The largest moments, in μB, are 0.91 on Co.", "nearest_atoms_Å": ["Co 0.00 0.00 0.00", "B -1.22 1.22 -1.22", "B 1.23 1.22 1.22", "B 1.23 -1.23 -1.21", "B -1.22 -1.23 1.22", "As 0.00 0.00 2.46", "As 0.00 0.00 -2.46", "As 0.00 -2.46 0.00", "As 2.46 0.00 0.00", "As -2.46 0.00 0.00", "As 0.00 2.46 0.00"]}, "Bader_charges_and_volumes_in_r²SCAN": "Co +0.26 e and 9.8 Å³; the perfect host's As -0.22 e and 18.7 Å³; the perfect host's B +0.22 e and 8.7 Å³", "elastic_dipole_eV": {"r²SCAN": [7.4, 7.4, 6.2, 0.0, 0.0, 0.0], "HSE06": [7.6, 7.6, 6.6, 0.0, 0.0, 0.0], "PBEsol": [6.4, 6.4, 6.4, 0.0, 0.0, 0.0], "DD-r²SCAN": [7.5, 7.5, 6.4, 0.0, 0.0, 0.0]}, "relaxation_volume_Å3": {"r²SCAN": 7.9, "HSE06": 8.0, "PBEsol": 7.3, "DD-r²SCAN": 7.9}}, "saddle": {"charge": 0, "net_spin_μB": 1, "structure_in_r²SCAN": {"point_group_within_0.04_Å": "m", "in_words": "One Co lies between the sites, with 2 B at 2.09 Å, 3 As at 2.12 to 2.21 Å, 1 B at 2.25 Å and 1 As at 2.62 Å. The largest moments, in μB, are 0.95 on Co.", "nearest_atoms_Å": ["Co 0.00 0.00 0.00", "B 2.03 0.26 0.40", "B -0.40 0.27 -2.03", "As 0.92 1.67 -0.92", "As 0.86 -1.03 1.75", "As -1.75 -1.03 -0.86", "B -0.42 -2.17 0.42", "As -1.57 1.40 1.57"]}, "Bader_charges_and_volumes_in_r²SCAN": "Co +0.21 e and 10.4 Å³", "elastic_dipole_eV": {"r²SCAN": [11.1, 9.7, 11.1, -3.3, 0.8, 3.3], "HSE06": [11.1, 9.9, 11.1, -3.3, 0.8, 3.3], "DD-r²SCAN": [11.2, 10.0, 11.2, -3.3, 0.8, 3.3]}, "relaxation_volume_Å3": {"r²SCAN": 12.1, "HSE06": 11.8, "DD-r²SCAN": 11.9}}, "hop": {"largest_moves_between_its_ends": "Co by (-1.1, 1.2, 1.2) Å", "barrier_eV": {"r²SCAN": 1.42, "HSE06": 1.42, "DD-r²SCAN": 1.4}, "migration_dipole_eV": {"r²SCAN": [4.2, 2.8, 4.2, -3.3, 0.8, 3.3], "HSE06": [3.9, 2.6, 3.9, -3.3, 0.8, 3.3], "DD-r²SCAN": [4.0, 2.8, 4.0, -3.3, 0.8, 3.3]}, "migration_volume_Å3": {"r²SCAN": 4.2, "HSE06": 3.8, "DD-r²SCAN": 4.0}, "slopes_of_the_barrier": {"meV_per_%_of_biaxial_strain": {"(0 0 1), (1 0 0)": {"r²SCAN": -50, "HSE06": -47, "DD-r²SCAN": -50}, "(0 1 0)": {"r²SCAN": -71, "HSE06": -65, "DD-r²SCAN": -68}}, "meV_per_%_of_strain_under_uniaxial_stress": {"[1 1 0], [0 1 -1]": {"r²SCAN": -58, "HSE06": -57, "DD-r²SCAN": -59}, "[1 -1 0], [0 1 1]": {"r²SCAN": 9, "HSE06": 11, "DD-r²SCAN": 9}, "[1 0 -1]": {"r²SCAN": -27, "HSE06": -23, "DD-r²SCAN": -25}, "[1 0 1]": {"r²SCAN": -43, "HSE06": -40, "DD-r²SCAN": -41}}}, "classical_rates_with_an_assumed_prefactor_of_1e13_per_s": {"at_400_°C": {"log10_of_hops_per_s": {"r²SCAN": 2.3, "HSE06": 2.4, "DD-r²SCAN": 2.5}, "factor_at_1_GPa_of_pressure": {"r²SCAN": 0.64, "HSE06": 0.66, "DD-r²SCAN": 0.65}, "range_of_the_methods_in_decades": 0.1}}}, "agreement_of_the_methods": "Each of the defect's volumes and slopes has 3 to 4 methods. Of the 9 that aren't close to zero, they agree on every sign, and their range is a median 8% of the largest size.", "series_in_r²SCAN": {"hydrostatic_pressure": {"volume_change_%": [-1.5, 0.0, 1.5], "pressure_GPa": [2.18, 0.0, -2.04], "lowest_form": {"change_in_formation_energy_meV": [107, 0, -102], "mean_distance_from_Co_to_its_4_nearest_B_Å": [2.109, 2.117, 2.124]}, "saddle": {"change_in_formation_energy_meV": [164, 0, -156], "mean_distance_from_Co_to_its_3_nearest_B_Å": [2.131, 2.144, 2.157]}, "barrier_eV": [1.479, 1.423, 1.369]}, "biaxial_strain_on_(0 0 1)_unless_another_is_named": {"strain_%": [-2.0, -1.0, 0.0, 1.0, 2.0], "stress_GPa": [-7.02, -3.38, 0.0, 3.12, 6.01], "volume_change_per_unit_strain": 1.54, "lowest_form": {"plane": ["(0 1 0)", "(0 1 0)", null, "(0 0 1)", "(0 0 1)"], "change_in_formation_energy_meV": [204, 102, 0, -116, -228], "mean_distance_from_Co_to_its_4_nearest_B_Å": [2.099, 2.108, 2.117, 2.124, 2.131]}, "saddle": {"plane": ["(0 0 1)", "(0 0 1)", null, "(0 1 0)", "(0 1 0)"], "change_in_formation_energy_meV": [314, 157, 0, -176, -349], "mean_distance_from_Co_to_its_3_nearest_B_Å": [2.115, 2.129, 2.144, 2.156, 2.169]}, "barrier_eV": [1.533, 1.479, 1.423, 1.364, 1.302]}, "uniaxial_stress_along_[1 1 0]_unless_another_is_named": {"strain_%": [-1.0, 0.0, 1.0], "stress_GPa": [-3.29, 0.0, 3.1], "volume_change_per_unit_strain": 0.76, "lowest_form": {"direction": ["[1 0 -1]", null, "[1 1 0]"], "change_in_formation_energy_meV": [46, 0, -60], "mean_distance_from_Co_to_its_4_nearest_B_Å": [2.114, 2.117, 2.12]}, "saddle": {"direction": ["[1 -1 0]", null, "[1 1 0]"], "change_in_formation_energy_meV": [40, 0, -112], "mean_distance_from_Co_to_its_3_nearest_B_Å": [2.14, 2.144, 2.154]}, "barrier_eV": [1.417, 1.423, 1.371]}}, "run_times": ["r²SCAN relaxation and search for lower states of the perfect supercell, in the DFT code (256 atoms): 246 s on 32 vCPUs (AMD EPYC).", "r²SCAN relaxation and search for lower states, in the DFT code (257 atoms): 715 s on 32 vCPUs (Intel Xeon).", "r²SCAN relaxations and searches for lower states under strain of the perfect supercell, in the DFT code, 6 runs (256 atoms): 313 to 850 s each on 32 vCPUs (AMD EPYC, Intel Xeon).", "r²SCAN relaxations and searches for lower states under strain, in the DFT code (257 atoms): 7,471 s on 32 vCPUs (AMD EPYC 9755).", "r²SCAN saddle search and search for lower states, in the DFT code (257 atoms): 12,359 s on 32 vCPUs (Intel Xeon).", "r²SCAN saddle searches and searches for lower states under strain, in the DFT code (257 atoms): 4,512 s on 32 vCPUs (AMD EPYC).", "HSE06 relaxation and search for lower states of the perfect supercell, in the DFT code (256 atoms): 41 s on one H200.", "HSE06 relaxation and search for lower states, in the DFT code (257 atoms): 121 s on one H100.", "HSE06 saddle search and search for lower states, in the DFT code (257 atoms): 191 s on one H100.", "PBEsol relaxation and search for lower states of the perfect supercell, in the DFT code (256 atoms): 328 s on 16 vCPUs (AMD EPYC 9755).", "PBEsol relaxation and search for lower states, in the DFT code (257 atoms): 897 s on 16 vCPUs (AMD EPYC 9755).", "PBEsol saddle search and search for lower states, in the DFT code (257 atoms): 5,712 s on 16 vCPUs (Intel Xeon 6975P-C).", "DD-r²SCAN relaxation and search for lower states of the perfect supercell, in the DFT code (256 atoms): 87 s on one H200.", "DD-r²SCAN relaxation and search for lower states, in the DFT code (257 atoms): 180 s on one H100.", "DD-r²SCAN saddle search and search for lower states, in the DFT code (257 atoms): 248 s on one H100."]}